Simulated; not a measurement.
{"formula": "CdBeO2", "space_group": "I-42d", "property": "second-order optical susceptibility", "method": {"name": "r²SCAN perturbation theory to third order, for the electrons at low frequency with the ions held", "program": "The DFT code, with our own scripts for the figures over directions", "known_error": "In our tests on 17 crystals with gaps over 1.5 eV in r²SCAN, a main entry was typically 15% from the one measured with infrared light and at worst 3 times it, in NaNO₂, and small entries were far rougher."}, "notes": ["The response has local fields but no excitons, and keeps r²SCAN's own gap, which is about 2.0 eV on its k-mesh, though a mesh can miss the band edges.", "d is half of χ⁽²⁾, in Voigt's notation with x, y and z along a, b and c. Symmetry, and Kleinman's at low frequency, gives the entries that aren't listed, and all change sign in the inverted crystal.", "A powder's d is Kurtz and Perry's root mean square over orientations, which ignores phase matching. The largest d is a size, without its sign.", "Miller's ratio is the powder's d over the cube of the mean linear susceptibility.", "The remaining notes are on the crystal's structure and ground state.", "The gap of an oxide of Zn, Cd, In or tetravalent Sn in r²SCAN is often half the real one."], "structure": {"cell": {"a": 4.648, "c": 7.667}, "sites": [["Cd", "4a", 0, 0, 0], ["Be", "4b", 0, 0, 0.5], ["O", "8d", 0.3496, 0.25, 0.125]], "relaxed_in": "r²SCAN", "starting_structure": "a calculated one from the Alexandria database"}, "values": {"powder_d_pm_per_V": 3.42, "largest_d_with_pump_and_harmonic_polarised_alike_pm_per_V": 4.68, "light_polarised_for_that_d": "at θ = 55° from z and φ = 45° from x", "d_pm_per_V": {"d14": -4.05}, "refractive_indices_for_light_polarised": {"across c": 2.067, "along c": 2.048}, "miller_ratio_pm_per_V": 0.1}, "ground_state": {"method": "r²SCAN", "program": "dft", "energy_above_hull_meV_per_atom": 108, "magnetic_order": "none"}, "run_times": {"this_property": ["r²SCAN DFPT Raman tensors and χ⁽²⁾ with their ground state (8 atoms, 5×5×5 k-mesh, 7×7×7 k-mesh for the density and further k-points of its own for the field's response): 83 s on 16 vCPUs (AMD EPYC)."]}}